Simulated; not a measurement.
{"formula": "LaBr3", "space_group": "P6_3/m", "property": "relaxed structure and ground state", "method": {"name": "revPBE+D3", "program": "dft", "in_general": "The crystal is relaxed with density functional theory in a plane-wave PAW code, using revPBE+D3, with spin. That is revPBE, a GGA functional, with the D3(BJ) correction for dispersion forces. DFT starts from a learned potential's guess (PET-MAD or PET-OMat) where that lies near the starting structure, and from the starting structure too where the guess goes far. A few collinear magnetic orders are tried wherever a moment survives, and the relaxation keeps the starting symmetry unless such an order lowers it. All this is at 0 K, for perfectly ordered crystals, without zero-point energy, spin–orbit coupling or a Hubbard U."}, "structure": {"cell": {"a": 7.892, "c": 4.506}, "sites": [["La", "2c", "1/3", "2/3", 0.25], ["Br", "6h", 0.3806, 0.0855, 0.25]], "relaxed_in": "revPBE+D3", "starting_structure": "a measured one from the Crystallography Open Database", "before_relaxation": {"space_group": "P6_3/m", "cell": {"a": 7.965, "c": 4.512}, "sites": [["La", "2c", "1/3", "2/3", 0.25], ["Br", "6h", 0.3851, 0.0863, 0.25]]}}, "values": {"volume_Å3_per_atom": 30.39, "density_g_per_cm3": 5.17, "formation_energy_eV_per_atom": -2.056, "band_gap_eV": 3.1, "least_direct_gap_eV": 3.14, "magnetic_order": "none"}, "measured": ["Measured at an unlisted temperature: a = 7.965 Å and c = 4.512 Å (Krämer et al., Zeitschrift für anorganische und allgemeine Chemie 575, 61, 1989; COD 1540318). The relaxed volume is 2.0% smaller. In the measured cell, the relaxed fractional coordinates put every atom within 0.04 Å of its measured place."], "notes_on_the_results": {"notes": ["Relaxed LaBr₃: space group P6_3/m, 8 atoms in the primitive cell, 30.39 Å³ per atom, 5.17 g/cm³", "Neighbours: La has 9 Br (6 at 3.10 and 3 at 3.14 Å) [LaBr₉ tricapped trigonal prism]. Br has 3 La (2 at 3.10 and 1 at 3.14 Å).", "Formation energy: −2.056 eV per atom, from double hcp La (space group P6_3/mmc) and solid Br₂ (space group Cmce).", "Magnetism: no moments survive from a start with parallel spins.", "Band gap (revPBE+D3): 3.10 eV, indirect, from Γ to A. The least direct gap is 3.14 eV, at Γ."]}, "run_times": {"this_calculation": ["revPBE+D3 single point, 2 runs (8 atoms): 7 s (45 k-points, spin-polarised) and 7 s (200 k-points) on 4 vCPUs.", "revPBE+D3 relaxation (8 atoms, 45 k-points, 6 steps): 7 s on 4 vCPUs (Intel Xeon).", "revPBE+D3 single point with band energies, 2 runs (8 atoms, 45 k-points): 5 s (bands at 20 k-points) and 8 s (bands at 56 k-points) on 4 vCPUs (Intel Xeon).", "s-dftd3, D3 dispersion energies at several volumes (8 atoms): 1 s on 4 vCPUs (Intel Xeon).", "Together these used 2.3 vCPU-minutes."]}}